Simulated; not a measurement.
{"formula": "Sr2Au4In2Al", "space_group": "I4/mmm", "property": "orbital make-up of the electronic states", "method": {"name": "r²SCAN, with Löwdin's projections of the states", "program": "our DFT code", "known_error": "In our tests on 61 crystals, our DFT code and VASP agreed within 0.05 eV on a centre and 1 point on a share nine times in ten, but another choice of orbitals often changes a share by 10 to 60% of itself, and typically moves a centre by 0.1 eV, or by 0.3 for an early metal's d and 0.7 for a metal's p."}, "notes": ["Our DFT code projects the states on free atoms' orbitals, made orthogonal by Löwdin's method, and our own script averages over energy, so counts and shares are approximate.", "A shell's centre is the mean energy of the middle 80% of its filled states, over all its element's atoms, and its marks are the means around their 10% and 90% points. Its count includes its share of the bonds, so a formally empty shell has one too.", "Energies are from the Fermi level, and states are counted down to −12 eV, or −17 for In 5s, In 5p and Al 3p. A shell may have gaps between its marks, so its centre is a mean and needn't be a level. Weight in a distant band can pull a mark far out, and the centre too.", "Densities of states are of both spins, and are converged to about 5%, except beside narrow peaks and in dips. Those at the Fermi level are averaged over about 0.1 eV, so beside a steep edge they take in its tail.", "The rest of the states lies in shells that aren't named, such as most elements' outer s, or in no orbital, as between the atoms. Most metals' empty p shells aren't projected on, so their neighbours' counts and shares take in part of that weight.", "The empty d shell of Sr is projected on for the shares, and not for the counts.", "The d shell of Sr is wide enough to take in part of the neighbours' states, so its weight at the Fermi level can be too high.", "These states are calculated without spin–orbit coupling, which would split Au 5d and In 5p."], "structure": {"cell": {"a": 6.984, "c": 8.888}, "sites": [["Sr", "4d", 0, 0.5, 0.25], ["Au", "8h", 0.2571, 0.2571, 0], ["In", "4e", 0, 0, 0.3211], ["Al", "2a", 0, 0, 0]], "relaxed_in": "r²SCAN", "starting_structure": "a calculated one from the Alexandria database"}, "values": {"filled_shells": {"Au 5d": {"electrons_per_atom": 9.7, "centre_eV": -4.75, "lower_mark_eV": -5.6, "upper_mark_eV": -3.9}, "In 5s": {"electrons_per_atom": 1.4, "centre_eV": -5.41, "lower_mark_eV": -8.5, "upper_mark_eV": -1.4}, "In 5p": {"electrons_per_atom": 2.4, "centre_eV": -2.94, "lower_mark_eV": -6.7, "upper_mark_eV": -0.4}, "Al 3p": {"electrons_per_atom": 2.7, "centre_eV": -3.4, "lower_mark_eV": -6.3, "upper_mark_eV": -0.6}}, "states_at_the_fermi_level_per_eV_per_atom": 0.36, "mean_states_per_eV_per_atom_in_ranges_from_the_fermi_level": {"−1.5 to 0 eV": 0.33, "−0.3 to 0 eV": 0.38, "0 to 0.3 eV": 0.38, "0 to 1.5 eV": 0.44}, "shares_at_the_fermi_level_percent": {"In 5p": 31, "Sr 4d": 23, "Al 3p": 10, "Au 5d": 7, "In 5s": 4, "the rest": 24}, "states_at_the_fermi_level_per_eV_per_atom_of_its_element": {"Sr 4d": 0.38, "Au 5d": 0.057, "In 5s": 0.072, "In 5p": 0.51, "Al 3p": 0.31}}, "ground_state": {"method": "r²SCAN", "program": "our DFT code", "energy_above_hull_meV_per_atom": 124, "magnetic_order": "none"}, "notes_on_the_results": {"notes": ["Within 1.5 eV of the Fermi level the density of states, per eV and atom and averaged over about 0.1 eV, is highest (0.52) at +1.10 eV. Within 1.5 eV of the Fermi level it is lowest (0.24) at −1.30 eV."]}, "run_times": {"this_property": ["Our DFT code, r²SCAN single point with density of states, 2 runs (9 atoms, 7×7×7 k-mesh, 13×13×13 k-mesh for the density of states): 20 to 23 s each on 16 vCPUs (AMD EPYC).", "Of these, the runs added for the analysis of the shells (methods run: r²SCAN) used 5.3 vCPU-minutes.", "Of these, the runs added for the analysis of the Fermi level (methods run: r²SCAN) used 6.1 vCPU-minutes.", "A calculation may also rest on runs that weren't added for it."]}}